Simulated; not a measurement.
{"formula": "MnFeSi2O6", "space_group": "C2/c", "property": "magnetic ground state among collinear orders", "method": {"name": "r²SCAN+U (U = 1.7 eV on Mn and 2.5 eV on Fe)", "program": "dft", "known_error": "On oxides and halides with a U in our tests, it told rightly whether a magnet has a net moment or is an antiferromagnet in 158 of 184, missed measured ordered moments by 0.3 μB on average, and gave an order to 10 of 11 that really have none. Its competing phases and elements may have used any of our builds. Put on one zero, their energies agreed within 0.13 meV per atom in nine of ten, but about one magnetic run in fifty ended in another state."}, "notes": ["The moments are spins alone, and a site's is that within a sphere whose radius is about 0.4 of its atom's shortest bond.", "In our tests on oxides, the gap in r²SCAN with a U missed measured ones by 0.5 eV on average, and was about as often too wide as too narrow."], "caution": "Some of these results are doubtful; see the notes after them.", "values": {"magnetic_order": "antiferromagnetic", "kind_of_order_is_decided_in_this_method": true, "net_moment_μB_per_formula_unit": 0.0, "site_moments_μB": {"Mn": [4.23, -4.23], "Fe": [3.32, -3.32]}, "list_of_orders": [{"order": "the ground state's order (spins opposed in all of the Fe–Mn pairs at 3.04 Å, all of the Mn–Mn pairs at 3.25 Å and all of the Fe–Fe pairs at 4.75 Å)", "energy_meV_per_magnetic_atom": -11.0}, {"order": "spins opposed in all of the Fe–Mn pairs at 3.04 Å, all of the Mn–Mn pairs at 3.25 Å and half of the Fe–Fe pairs at 4.75 Å", "energy_meV_per_magnetic_atom": -10.7}, {"order": "spins opposed in all of the Fe–Mn pairs at 3.04 Å, all of the Mn–Mn pairs at 3.25 Å and none of the Fe–Fe pairs at 4.75 Å", "energy_meV_per_magnetic_atom": -10.1}, {"order": "Fe opposed to Mn (spins opposed in all of the Fe–Mn pairs at 3.04 Å, none of the Mn–Mn pairs at 3.25 Å and none of the Fe–Fe pairs at 4.75 Å)", "energy_meV_per_magnetic_atom": -8.8}, {"order": "parallel spins", "energy_meV_per_magnetic_atom": 0}]}, "structure": {"cell": {"a": 9.852, "b": 9.311, "c": 5.318, "beta": 109.41}, "sites": [["Mn", "4e", 0, 0.1013, 0.25], ["Fe", "4e", 0, 0.7487, 0.25], ["Si", "8f", 0.1992, 0.4157, 0.2313], ["O", "8f", 0.1213, 0.2646, 0.1258], ["O", "8f", 0.1261, 0.0875, 0.6613], ["O", "8f", 0.1464, 0.5265, 0.9754]], "relaxed_in": "r²SCAN+U (U = 1.7 eV on Mn and 2.5 eV on Fe)", "starting_structure": "a calculated one from the Alexandria database"}, "ground_state": {"method": "r²SCAN+U", "program": "dft", "energy_above_hull_meV_per_atom": 3}, "notes_on_the_results": {"notes": ["By their coarse meshes of k-points, the list's energies can be several meV off.", "The crystal's relaxation moved far from the starting structure.", "Spins are opposed in all of the Fe–Mn pairs at 3.00 Å and in all of the Mn–Mn pairs at 3.26 Å. The spins form alternating (001) layers, 2.5 Å apart.", "This is the lowest state found from 22 collinear starts. The list's distances and energies, per Mn or Fe atom, are from rougher runs with fewer k-points, on the structure relaxed from parallel spins. With the two compared states relaxed and with the full k-points, this state lies 13.0 meV per Mn or Fe atom below parallel spins. The list leaves out further states, from −8.8 up.", "The electrons with a U may settle in several states, and this is the lowest that a search found in this cell. A run that starts from free atoms' orbitals, with high parallel spins, ends instead in another insulating state. That lies 28 meV per atom above the lowest state that a search of the orbitals finds, with both on a starting guess that a learned potential had relaxed and DFT hadn't."]}}